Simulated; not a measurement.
{"formula": "Ba2PbO3", "space_group": "P-1", "property": "spin–orbit splittings at the band edges", "method": {"name": "r²SCAN with spin–orbit coupling", "program": "dft", "known_error": "In our tests on 11 semiconductors with no atom heavier than tellurium, r²SCAN's split-off energies were typically 5% under the measured ones (in Carrier and Wei, arXiv:cond-mat/0403409), while its gaps are usually too narrow, and its spin splittings have had only one test against measurement (Sakano et al., arXiv:1205.3005)."}, "notes": ["The bands, and so the gap, were made self-consistent with spin–orbit coupling, with no atom moved.", "The crystal has an inversion, which with time reversal keeps every level twofold, so no band's spins are split.", "Coordinates of k are in the reciprocal axes of the conventional cell.", "The remaining notes are on the crystal's structure and ground state.", "The gap in r²SCAN is typically 20 to 30% too narrow, by our tests."], "values": {"r²SCAN_gap_without_the_coupling_eV": 3.0, "r²SCAN_gap_with_the_coupling_eV": 2.97, "valence_top_at": "near k = (0.33, 0.23, 0.15)", "conduction_bottom_at": "near k = (0, 0.37, −0.31)", "valence_spin_splitting_meV": 0, "valence_spin_splitting_coefficient_α_eV_Å": 0, "conduction_spin_splitting_meV": 0, "conduction_spin_splitting_coefficient_α_eV_Å": 0}, "structure": {"cell": {"a": 5.896, "b": 6.579, "c": 7.257, "alpha": 89.53, "beta": 106.11, "gamma": 95.79}, "sites": [["Ba", "2i", 0.104, 0.2623, 0.123], ["Ba", "2i", 0.195, 0.7877, 0.504], ["Pb", "2i", 0.4034, 0.2857, 0.7708], ["O", "2i", 0.1239, 0.4859, 0.7526], ["O", "2i", 0.1427, 0.0382, 0.8001], ["O", "2i", 0.3382, 0.2099, 0.4671]], "relaxed_in": "r²SCAN", "starting_structure": "a calculated one from the Alexandria database"}, "ground_state": {"method": "r²SCAN", "program": "dft", "energy_above_hull_meV_per_atom": 42, "magnetic_order": "none"}, "notes_on_the_results": {"notes": ["Without the coupling, neither edge is a threefold level that lies clear of the other bands, so no split-off energy is given."]}, "run_times": {"this_property": ["r²SCAN+SOC single point with band energies (12 atoms, 45 k-points, with a search for the band edges over many further k-points): 23 s on 16 vCPUs (Intel Xeon)."]}}